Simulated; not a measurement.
{"material": "amorphous Ge₃₁Sb₃₀Se₃₄S₅", "family": "selector and phase-change alloys", "design": {"base": "Se", "second": "Sb", "second_percent": 30, "third": "Ge", "third_percent": 31, "fourth": "S", "fourth_percent": 5}, "nominal_atomic_percent": {"Ge": 31.0, "S": 5.0, "Sb": 30.0, "Se": 34.0}, "method": "One cell of this glass, which learned potentials quenched from the melt and DFT then relaxed. One cell's values scatter about the glass's. The melts were cooled under a load, which was chosen to bring six trial glasses near their measured densities. So fast a quench leaves more disorder than a real glass has, and the composition may really crystallise or unmix. The cells were relaxed in r²SCAN+rVV10 at one k-point, without spin, first by VASP and then more tightly by our DFT code, which moved this cell's atoms by up to 1.04 Å. The density, the neighbours, the spectrum and HSE06's levels are our DFT code's, of the cells as it left them. The moduli, the formation energy and any dielectric constant are VASP's, of the cells as VASP had left them. A cell counts as relaxed if no force is over 0.15 eV/Å. A learned potential proposes how the ions follow a strain or a field, and directions in which it slides are pinned. That can leave one cell's modulus a fifth too high. The moduli are Voigt's averages, an upper bound. Neighbours are counted within 0.4 Å of the sum of their covalent radii but not across four-membered rings, and their means are over the atoms. The mean bond length averages each kind of bond's median. The formation energy is from the elements' crystals and molecules, whose runs had their own cutoff and k-meshes, with no correction. The electrons' responses are plain r²SCAN's. The spectrum is our DFT code's, of independent electrons on a 2×2×2 mesh, with the empty bands raised by HSE06's shift. Tauc's line is fitted where α is 100,000 to 400,000 per cm. The index is at 1550 nm, from that spectrum alone. The index leaves out the defects' absorption, below the Tauc gap or under 0.25 eV in r²SCAN. From that cut up to the foot of the range of Tauc's fit, or to 0.2 eV above the cut if that is higher, ε₂ is capped by a curve of Tauc's form, (1 − cut/E)², which is scaled to meet the spectrum there, so that ε₂ falls to zero with no step. That shape is a choice. The cut, and the share of ε₂ that the cap keeps, are the whole glass's. A nearly gapless cell's index can be a fifth from the others'. In plain r²SCAN this cell's gap is 0.68 eV at Γ, but 0.47 eV on the spectrum's mesh, so a gap at Γ overstates its band gap.", "check_against_measurements": {"summary": "Against measurements on chalcogenide films and glasses, this method's mean error, and its root-mean-square error in a change, were: density 3% low and 4% (32 cases, and 1 with no value); Young's modulus 14% low and 20% (32 cases); index 7% high and 11% (18 cases); dielectric constant κ 4% high and 24% (8 cases, and 2 with no value); Tauc gap 22% low and 29% (27 cases). Over amorphous materials of all sorts, they were 1% high and 2% for 50 bond lengths, and 1% high and 13% for 53 coordination numbers. Between like materials the Tauc gap did no better than predicting no change. There were too few cases to judge dielectric constant κ. No formation energy or thermal conductivity was compared. The check didn't have the cap on the spectrum, or our DFT code's relaxation, spectra and levels, so the errors with those are untested.", "properties": {"density": {"bar": "met", "least_change_taken_as_resolved": "10%"}, "Young's modulus": {"bar": "missed, with an error in a change of 20%, against a bar of 13% and 44% for predicting no change", "least_change_taken_as_resolved": "22%"}, "refractive index": {"bar": "missed, with an error in a change of 11%, against a bar of 3.5% and 22% for predicting no change", "least_change_taken_as_resolved": "13%"}, "mean bond length": {"bar": "missed, with an error in a change of 2.7% among films, against a bar of 2% and 22% for predicting no change", "least_change_taken_as_resolved": "4%"}, "mean coordination number": {"bar": "missed, with an error in a change of 13% (15% among films), against a bar of 10% and 69% for predicting no change", "least_change_taken_as_resolved": "17%"}}, "failed": {"Tauc gap, between like materials": "an error in a change of 29%, against a bar of 9% and 24% for predicting no change"}}, "atoms_in_the_cell": {"Ge": 31, "S": 5, "Sb": 30, "Se": 34}, "density_g_per_cm3": 5.055, "youngs_modulus_gpa": null, "mean_coordination": 2.94, "mean_bond_length_angstrom": 2.593, "formation_energy_ev_per_atom": -0.051, "refractive_index": 3.915, "tauc_gap_ev": 0.741, "bulk_modulus_gpa": null, "shear_modulus_gpa": null, "hse06_gap_between_levels_at_gamma_ev": 0.95, "failures": ["It gave no response to a field. As VASP had left it, its electrons didn't converge along every axis, and its response is left out."], "structure_from_the_learned_potential": {"cubic_cell_side_angstrom": 14.136, "positions_angstrom": {"Ge": [[11.157, 9.328, 7.276], [2.206, 8.084, 9.828], [3.0, 7.551, 6.322], [11.957, 6.177, 4.479], [7.766, 6.105, 1.089], [12.441, 7.013, 2.197], [12.354, 0.743, 9.435], [10.745, 9.776, 10.96], [3.35, 1.743, 9.44], [6.951, 10.172, 9.82], [4.299, 0.559, 7.341], [9.212, 11.917, 2.021], [9.693, 3.743, 1.585], [4.625, 6.333, 0.117], [2.95, 13.965, 12.742], [0.52, 12.19, 4.072], [13.991, 8.961, 9.348], [5.734, 3.552, 2.522], [6.727, 1.288, 2.181], [2.86, 11.876, 11.407], [8.88, 13.712, 3.626], [6.37, 3.626, 8.608], [0.899, 9.629, 4.165], [4.816, 4.303, 11.648], [11.294, 4.056, 11.304], [13.812, 11.385, 10.074], [10.582, 11.12, 8.856], [0.492, 3.329, 5.07], [8.154, 6.794, 8.716], [7.924, 5.879, 11.043], [12.819, 13.852, 4.622]], "S": [[10.148, 3.73, 9.423], [7.702, 10.363, 2.582], [7.465, 5.09, 7.377], [1.48, 6.837, 4.747], [2.236, 6.532, 8.119]], "Sb": [[10.705, 14.131, 11.425], [0.647, 1.921, 10.206], [10.379, 13.738, 5.799], [1.17, 5.149, 1.563], [12.828, 5.415, 0.122], [3.85, 13.612, 1.101], [3.668, 5.189, 3.763], [4.574, 9.768, 11.357], [11.4, 10.368, 13.454], [9.735, 2.386, 5.948], [13.268, 12.372, 12.511], [11.912, 2.854, 7.748], [4.147, 11.159, 4.988], [10.694, 6.791, 7.888], [9.589, 7.539, 4.501], [2.543, 3.439, 13.814], [13.98, 7.661, 12.899], [9.013, 12.017, 13.531], [7.527, 9.611, 0.196], [0.697, 1.279, 12.997], [1.632, 5.975, 11.515], [13.693, 4.676, 10.023], [6.364, 13.387, 10.851], [12.41, 14.076, 1.958], [13.914, 5.725, 6.278], [12.005, 7.491, 10.362], [1.982, 7.806, 0.709], [8.531, 0.556, 9.479], [11.273, 3.686, 3.781], [8.193, 12.076, 8.186]], "Se": [[12.503, 12.625, 8.33], [0.641, 13.081, 1.776], [11.572, 11.592, 2.465], [10.352, 9.931, 5.155], [13.954, 8.971, 1.963], [4.048, 4.103, 9.065], [5.177, 10.613, 13.763], [10.211, 7.906, 1.977], [4.578, 1.289, 11.572], [2.946, 9.823, 6.922], [13.541, 9.234, 7.001], [8.036, 4.692, 3.236], [2.475, 13.131, 5.113], [6.537, 8.462, 8.143], [5.796, 6.77, 11.924], [7.204, 3.499, 10.898], [6.293, 14.096, 0.282], [5.803, 7.414, 1.906], [11.082, 2.148, 12.794], [5.004, 6.642, 5.502], [2.872, 3.162, 5.201], [4.965, 12.785, 8.751], [3.295, 1.976, 1.776], [3.078, 9.887, 3.024], [1.71, 12.413, 9.388], [6.597, 14.079, 4.164], [8.501, 8.961, 11.245], [13.599, 2.853, 2.904], [1.287, 10.779, 12.849], [6.525, 1.703, 7.293], [13.968, 1.309, 6.21], [9.157, 1.298, 1.814], [9.825, 5.686, 12.481], [6.091, 4.192, 0.192]]}}, "structure_relaxed_by_dft": {"cubic_cell_side_angstrom": 14.218, "positions_angstrom": {"Ge": [[11.241, 9.448, 7.238], [2.188, 8.26, 9.65], [2.946, 7.546, 6.163], [12.0, 6.632, 4.815], [7.81, 6.041, 1.09], [12.462, 7.072, 2.296], [12.478, 0.716, 9.94], [10.694, 9.752, 11.002], [3.668, 2.081, 9.441], [6.865, 10.179, 9.824], [4.296, 0.799, 7.363], [9.256, 12.032, 2.011], [9.905, 3.771, 1.839], [4.713, 6.266, 0.128], [3.129, 14.083, 12.64], [0.598, 12.154, 4.088], [13.987, 9.053, 9.429], [5.779, 3.526, 2.606], [6.897, 1.308, 2.213], [2.848, 11.927, 11.421], [8.965, 13.75, 3.728], [6.494, 3.783, 8.437], [0.898, 9.571, 4.139], [4.847, 4.552, 11.484], [11.134, 3.708, 11.672], [13.798, 11.444, 10.214], [10.513, 11.095, 8.925], [0.563, 3.186, 5.679], [8.228, 6.883, 8.737], [8.019, 5.91, 11.038], [13.036, 13.9, 4.681]], "S": [[10.185, 3.885, 9.513], [7.734, 10.464, 2.592], [7.709, 5.22, 7.288], [1.566, 6.763, 4.556], [1.988, 6.666, 7.963]], "Sb": [[10.406, 14.159, 11.507], [1.05, 1.778, 9.939], [10.583, 13.794, 5.822], [1.241, 5.046, 1.45], [12.887, 5.38, 0.224], [4.02, 13.727, 0.933], [3.432, 5.25, 3.851], [4.579, 9.813, 11.437], [11.454, 10.407, 13.471], [9.908, 2.37, 6.027], [13.373, 12.429, 12.659], [11.825, 2.736, 8.093], [4.19, 11.157, 4.843], [10.775, 6.92, 7.894], [9.524, 7.748, 4.267], [2.72, 3.425, 13.757], [14.109, 7.503, 12.913], [9.024, 11.984, 13.6], [7.545, 9.607, 0.239], [0.922, 1.354, 12.782], [1.841, 6.134, 11.364], [14.13, 4.393, 10.177], [6.315, 13.431, 10.78], [12.659, 0.055, 2.014], [13.705, 5.003, 7.408], [12.012, 7.487, 10.417], [1.944, 7.777, 0.67], [8.523, 0.345, 9.375], [11.336, 4.038, 4.139], [8.156, 11.986, 8.128]], "Se": [[12.375, 12.745, 8.635], [0.749, 13.196, 1.84], [11.689, 11.823, 2.312], [10.477, 10.081, 5.104], [14.055, 8.971, 1.861], [4.239, 4.454, 8.921], [5.252, 10.75, 13.783], [10.32, 8.088, 1.803], [4.851, 1.319, 11.561], [2.941, 9.827, 6.742], [13.619, 9.494, 7.106], [8.1, 4.724, 3.294], [2.563, 13.144, 5.136], [6.436, 8.378, 8.241], [5.954, 6.819, 12.013], [7.201, 3.586, 10.767], [6.487, 0.015, 0.257], [5.845, 7.411, 1.886], [9.69, 2.001, 12.826], [4.98, 6.554, 5.53], [2.91, 3.117, 5.352], [4.923, 12.987, 8.65], [3.355, 1.963, 1.676], [3.001, 10.03, 2.879], [1.638, 12.352, 9.417], [6.669, 14.131, 4.199], [8.402, 9.051, 11.352], [13.708, 3.228, 3.51], [1.347, 10.971, 13.063], [6.484, 1.933, 7.016], [14.11, 1.028, 6.489], [9.358, 1.276, 1.999], [9.849, 5.777, 12.502], [6.172, 4.15, 0.241]]}}, "structure_as_vasp_had_left_it": {"cubic_cell_side_angstrom": 14.217, "positions_angstrom": {"Ge": [[11.263, 9.318, 7.331], [2.213, 8.208, 9.836], [3.116, 7.601, 6.23], [12.033, 6.213, 4.755], [7.785, 6.089, 1.101], [12.523, 6.949, 2.349], [12.456, 0.707, 9.677], [10.664, 9.78, 11.041], [3.589, 2.055, 9.38], [6.883, 10.22, 9.789], [4.307, 0.736, 7.339], [9.21, 12.004, 2.02], [9.831, 3.71, 1.683], [4.67, 6.31, 0.129], [3.002, 14.142, 12.583], [0.525, 12.181, 4.157], [14.006, 9.013, 9.585], [5.814, 3.568, 2.625], [6.785, 1.292, 2.181], [2.81, 11.956, 11.407], [8.895, 13.756, 3.696], [6.554, 3.687, 8.535], [0.853, 9.603, 4.26], [4.767, 4.541, 11.486], [11.311, 4.015, 11.588], [13.793, 11.453, 10.208], [10.533, 11.07, 8.915], [0.543, 3.333, 5.416], [8.228, 6.828, 8.808], [7.957, 5.898, 11.11], [12.972, 13.954, 4.701]], "S": [[10.076, 3.753, 9.617], [7.762, 10.375, 2.598], [7.741, 5.143, 7.364], [1.673, 6.827, 4.639], [2.182, 6.651, 8.045]], "Sb": [[10.603, 14.198, 11.495], [0.913, 1.989, 9.801], [10.5, 13.755, 5.818], [1.281, 5.08, 1.505], [12.936, 5.332, 0.232], [3.864, 13.737, 0.893], [3.571, 5.278, 3.822], [4.57, 9.848, 11.397], [11.415, 10.424, 13.512], [9.831, 2.307, 6.042], [13.309, 12.461, 12.647], [11.79, 2.838, 8.055], [4.164, 11.242, 4.907], [10.783, 6.804, 8.05], [9.654, 7.592, 4.489], [2.704, 3.471, 13.75], [14.102, 7.535, 12.982], [9.0, 12.027, 13.601], [7.539, 9.615, 0.206], [0.831, 1.509, 12.665], [1.7, 6.002, 11.405], [13.97, 4.656, 9.724], [6.292, 13.44, 10.808], [12.598, 0.017, 2.015], [14.116, 5.691, 6.74], [11.983, 7.481, 10.561], [1.942, 7.831, 0.725], [8.568, 0.411, 9.463], [11.323, 3.719, 3.966], [8.203, 12.056, 8.135]], "Se": [[12.413, 12.667, 8.514], [0.687, 13.134, 1.867], [11.622, 11.782, 2.372], [10.747, 9.891, 5.093], [14.016, 8.928, 1.989], [4.296, 4.392, 8.895], [5.211, 10.702, 13.8], [10.317, 7.888, 1.984], [4.771, 1.314, 11.519], [3.03, 9.858, 6.857], [13.651, 9.281, 7.227], [8.106, 4.677, 3.271], [2.474, 13.178, 5.23], [6.525, 8.394, 8.199], [5.871, 6.842, 11.988], [7.162, 3.566, 10.924], [6.358, 14.21, 0.237], [5.806, 7.444, 1.901], [10.422, 2.072, 12.945], [5.109, 6.577, 5.538], [2.915, 3.162, 5.267], [4.92, 12.948, 8.669], [3.255, 1.956, 1.667], [2.958, 10.059, 2.983], [1.607, 12.393, 9.395], [6.599, 14.141, 4.191], [8.369, 9.061, 11.345], [13.726, 3.077, 3.21], [1.3, 10.959, 13.019], [6.534, 1.826, 7.118], [14.047, 1.239, 6.396], [9.241, 1.236, 1.887], [9.75, 5.867, 12.597], [6.136, 4.188, 0.248]]}}, "electronic_dielectric_constant": null, "notes_on_the_results": {"why_null": "Values of youngs_modulus_gpa, bulk_modulus_gpa and shear_modulus_gpa that aren't known to be sound are left out."}, "run_times": ["melt and quench on a learned NEP in LAMMPS, and an anneal on PET-MAD-S 1.6, 6 runs (100 atoms): 1,200 to 2,021 s each on 4 vCPUs (AMD EPYC).", "r²SCAN+rVV10 relaxation in our DFT code, 6 runs (100 atoms): 97 to 182 s each on 8 vCPUs (AMD EPYC).", "r²SCAN optical spectrum and HSE06 levels in our DFT code, 6 runs (100 atoms): 93 to 159 s each on 16 vCPUs (AMD EPYC)."]}